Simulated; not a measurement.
{"step": "CH3NC(CH3)(O)NCH3* → CH3NC(CH3)O* + CH3N*", "face": "Ru(0001)", "about": "Part of a network of reactions for the thermal atomic layer deposition of Ru on itself. The slab was cut from the crystal at rev-vdW-DF2's lattice (a = 2.711, c = 4.276 Å), and is 6.4 Å thick, with its lowest 50% of atoms held. In rev-vdW-DF2's tests of this slab with Cl, CO and an adatom, a finer k-mesh than the energies' moved an energy of adsorption by up to 0.01 eV (0.5%), a wider cell (where the site was the same) by 0.01 eV (0.6%), and more held layers by 0.07 eV (3.3%), where the percentages are of those energies' mean size.", "method": "Plane-wave PAW DFT in our DFT code. rev-vdW-DF2 made the structures and vibrations, from starts that learned potentials proposed, and r²SCAN+rVV10, optB88-vdW and RPBE are single points on those structures. optB88-vdW is close kin to rev-vdW-DF2, so their agreement shows little, and RPBE has no dispersion, so it binds large fragments too weakly. A star marks what is adsorbed. Each fragment is alone in its cell on a clean face, where a film that grows is crowded and rough. Energies are electronic, with no zero-point energy unless they say so. The slab is Ru64, with its lowest 32 atoms held, in a cell of 1.02 nm² by 25 Å, with a dipole correction. Its k-mesh is 2×2 shifted for structures and 3×3 shifted for energies, which are extrapolated from a Gaussian smearing of 0.2 eV. Each energy had a search for lower electronic states. rev-vdW-DF2's also tested for a magnet, and the other methods have spin only where it found one. Wavenumbers are with the slab held still, so by the reduced mass the stretch of a bond to one of its atoms is too low, by up to about half where that atom is much the lighter. Reactants and products are each at their lowest found, and apart, from runs that aren't among those timed here. Atoms count as bonded within 1.22 times the sum of their covalent radii plus 0.1 Å, and hollows of different stacking aren't told apart.", "search": "The learned potential PET-MAD began 18 scans and 40 guesses with the bonds half made, and refined the lowest, which it also tried at 24 other places. Another learned potential climbed from 32 copies of the lowest tops. DFT tried 2 of the lowest paths, and a lower one may exist. Moves between sites and conformers are taken to be faster than the step. One calculator jumped between all these structures, which is the likely cause of any warning on its trajectory's energy.", "known_errors": ["Against 15 barriers of small molecules on Ru, Rh, Ir and NiAl, derived from measurements (three are those of functionals that match molecular beams, one of them RPBE), the mean absolute error was 0.41 eV (46% of the mean size) in rev-vdW-DF2, 0.50 (55%) in r²SCAN+rVV10, 0.35 (39%) in optB88-vdW and 0.16 (18%) in RPBE. On average rev-vdW-DF2 put the 7 from the gas 0.56 eV (77%) too low, the 5 splittings on the surface 0.29 eV (31%) too low and the 3 recombinations 0.28 eV (22%) too high. In rev-vdW-DF2, 29 differences between them of over 0.2 eV (0.87 on average) were 58% off, and 86% had the right sign. So rev-vdW-DF2 missed our pass mark (0.2 eV and 25%, with differences under 50% off and 85% right in sign). RPBE met it. Trends between faces are barely tested. No measured case had a halogen, a precursor or a large ligand, or was on Mo or a silicide.", "A random 162 steps were searched again on PET-MAD alone, about three times as hard and from another seed. In rev-vdW-DF2 its top was over 0.1 eV lower (about 14% of a typical barrier) in 24, and that much higher in 11. Only 10 of the lower ones were converged saddles that lead to the products, and those were at most 0.5 eV lower.", "As a test of the program alone, VASP made r²SCAN+rVV10 single points on the same structures for 1099 steps of smaller fragments without spin. Its barriers differed from our DFT code's by a mean 0.004 eV (0.6% of their mean size), and by at most 0.03."], "outcome": "The top is a saddle that was converged on DFT's forces, with a negative curvature along its mode. DFT relaxations from its two sides gave the structures before and after it. Those could stop at 0.05 eV/Å, so either may be a shelf and no true minimum.", "top_above_the_reactants_eV": {"rev-vdW-DF2": 0.29, "r²SCAN+rVV10": 0.29, "optB88-vdW": 0.29, "RPBE": 0.3, "range": "0.01 eV, 3% of their mean size (0.00 eV without RPBE)"}, "reaction_energy_eV": {"rev-vdW-DF2": -1.57, "r²SCAN+rVV10": -1.63, "optB88-vdW": -1.6, "RPBE": -1.85, "range": "0.28 eV, 17% of their mean size (0.06 eV without RPBE)", "signs": "agree"}, "rates": {"about": "By transition-state theory, at kT/h over the highest in free energy of the top and the two sides, with no tunnelling, diffusion or count of equivalent paths. Where two fragments meet, a constant is per site, and is to be multiplied by both coverages. The adsorbate's atoms vibrate harmonically on a rigid slab, with imaginary modes and those under 50 cm⁻¹ raised to that, which understates the entropy of what is loosely bound.", "°C": [200, 300, 400], "forward": {"rev-vdW-DF2_zero_point_change_to_the_top_eV": -0.07, "rev-vdW-DF2_prefactor_over_the_top_at_300_°C_per_s": "1.7e+13", "log10_rate_constant_per_s": {"rev-vdW-DF2": [10.8, 11.3, 11.6], "r²SCAN+rVV10": [10.8, 11.3, 11.6], "optB88-vdW": [10.8, 11.3, 11.7], "RPBE": [10.8, 11.3, 11.6], "range": [0.0, 0.0, 0.1], "range_without_RPBE": [0.0, 0.0, 0.1]}}, "backward": {"rev-vdW-DF2_zero_point_change_to_the_top_eV": -0.06, "rev-vdW-DF2_prefactor_over_the_top_at_300_°C_per_s": "2.5e+11", "log10_rate_constant_per_s": {"rev-vdW-DF2": [-7.8, -4.5, -2.1], "r²SCAN+rVV10": [-8.5, -5.1, -2.6], "optB88-vdW": [-8.1, -4.7, -2.3], "RPBE": [-10.9, -7.0, -4.3], "range": [3.1, 2.5, 2.2], "range_without_RPBE": [0.7, 0.6, 0.5]}}}, "in_rev-vdW-DF2": {"apart": {"CH3NC(CH3)(O)NCH3*": "N to 2 Ru (×2); O to 1 Ru", "CH3N*": "N to 3 Ru", "CH3NC(CH3)O*": "N to 2 Ru; O to 1 Ru"}, "along_the_path": {"before": {"eV_against_the_top_on_the_structures_mesh": -0.29, "parting_C6–N12_Å": 1.55, "bonded": "N to 2 Ru (×2); O to 1 Ru"}, "top": {"eV_against_the_top_on_the_structures_mesh": 0.0, "parting_C6–N12_Å": 2.02, "bonded": "N to 2 Ru (×2); O to 1 Ru; H to 1 Ru"}, "after": {"eV_against_the_top_on_the_structures_mesh": -1.74, "parting_C6–N12_Å": 3.38, "bonded": "N to 2 Ru; O to 1 Ru; N to 3 Ru"}}, "at_the_top": {"bonds_to_the_slab_Å": {"N5–Ru(s)": [2.11, 2.22], "O11–Ru(s)": [2.03], "N12–Ru(s)": [2.03, 2.09], "H16–Ru(s)": [2.0]}, "own_bonds_Å": {"C1–N5": 1.47, "N5–C6": 1.45, "C6–C7": 1.51, "C6–O11": 1.29, "N12–C13": 1.45, "C13–H16": 1.15}, "bader_charge_e": -1.05, "bader_charges_e": {"C1": 0.31, "N5": -0.96, "C6": 1.12, "C7": 0.03, "O11": -1.1, "N12": -0.9, "C13": 0.3}, "work_function_eV": {"clean": 5.3, "with_it": 4.04}, "d_band_centre_of_the_bonded_atoms_when_clean_eV": -1.46, "largest_move_of_a_slab_atom_Å": 0.16, "wavenumbers_cm-1": "380i 110 126 146 180 202 214 242 248 269 282 305 359 374 378 428 543 563 583 736 958 981 987 1030 1044 1066 1083 1088 1161 1299 1337 1357 1362 1380 1397 1424 1432 1441 1479 2394 2769 2893 2925 2949 2959 2979 3025 3062", "structure_Å": "C1 0.00 0.00 2.70; H2 0.94 0.14 2.13; H3 -0.27 0.97 3.14; H4 0.25 -0.72 3.50; N5 -1.05 -0.54 1.82; C6 -2.32 -0.78 2.48; C7 -2.44 -0.61 3.97; H8 -1.92 -1.44 4.48; H9 -2.02 0.33 4.35; H10 -3.51 -0.66 4.23; O11 -3.07 -1.71 2.00; N12 -3.16 0.85 1.63; C13 -3.16 2.02 2.49; H14 -3.96 1.94 3.25; H15 -2.19 2.17 2.99; H16 -3.40 3.02 1.99; Ru(s) -0.41 -1.72 0.06; Ru(s) -1.70 0.59 0.16; Ru(s) -3.11 -1.80 -0.03; Ru(s) -4.45 0.59 0.09; Ru(s) -3.09 2.99 0.01"}}, "run_times": ["a search for a fragment's poses with the learned potential PET-MAD (80 atoms): 265 s on 16 vCPUs (AMD EPYC).", "a search for a step's saddles with the learned potential PET-MAD (80 atoms): 350 s on 16 vCPUs (AMD EPYC).", "rev-vdW-DF2 search for a saddle and its ends in our DFT code, with the learned potential PET-MAD choosing the steps (80 atoms): 694 s on 16 vCPUs (AMD EPYC).", "rev-vdW-DF2 relaxation of a slab in our DFT code (64 atoms): 29 s on 16 vCPUs (AMD EPYC).", "rev-vdW-DF2 single point on a slab in our DFT code, with a search for lower electronic states, 3 runs (64 to 80 atoms): 18 to 319 s each on 16 vCPUs (AMD EPYC).", "r²SCAN+rVV10 single point on a slab in our DFT code, with a search for lower electronic states, 2 runs (64 to 80 atoms): 115 to 152 s each on 16 vCPUs (AMD EPYC).", "optB88-vdW single point on a slab in our DFT code, with a search for lower electronic states, 2 runs (64 to 80 atoms): 35 to 43 s each on 16 vCPUs (AMD EPYC).", "RPBE single point on a slab in our DFT code, with a search for lower electronic states, 2 runs (64 to 80 atoms): 31 to 52 s each on 16 vCPUs (AMD EPYC).", "searches for saddles and their ends with a learned potential, and not DFT (80 atoms): 21 s on one shared H100.", "rev-vdW-DF2 force constants of an adsorbate by finite differences in our DFT code, 3 runs (80 atoms): 389 to 523 s each on 16 vCPUs (AMD EPYC)."]}